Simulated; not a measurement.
{"formula": "Mn4As3P", "space_group": "Pmm2", "property": "Bader charges", "method": {"name": "r²SCAN, with Bader's analysis of the density", "program": "our DFT code", "known_error": "In our tests on over 100 crystals, our DFT code's and VASP's mean charges of an element differed by 0.01 e in the median, and by about 0.3 e at most, in perchlorates, where our DFT code's match a calculation with all the electrons."}, "notes": ["A Bader charge is not an oxidation state: in a salt it's usually smaller, and in an alloy it also counts how the atoms share the space.", "Our own script averages the atoms' charges, and gives any maximum of the density on a bond between two like atoms of a non-metal or metalloid to those atoms.", "Electrons between the atoms, as in an electride, count as an atom's unless the density has a maximum there.", "The remaining notes are on the crystal's structure and ground state.", "r²SCAN can give a metal moments that are too large, or that the real one lacks, and can choose the wrong order.", "r²SCAN's large moments on Mn made several metals' volumes over 5% too large in our tests."], "structure": {"cell": {"a": 3.691, "b": 5.653, "c": 6.412}, "sites": [["Mn", "2g", 0, 0.2553, 0], ["Mn", "2h", 0.5, 0.2536, 0.4842], ["As", "1a", 0, 0, 0.3262], ["As", "1b", 0, 0.5, 0.6597], ["As", "1c", 0.5, 0, 0.8246], ["P", "1d", 0.5, 0.5, 0.1592]], "relaxed_in": "r²SCAN", "starting_structure": "a calculated one from the Open Quantum Materials Database"}, "values": {"mean_charges_e": {"Mn": 0.9, "As": -0.85, "P": -1.03}, "mean_basin_volumes_Å3": {"Mn": 11.3, "As": 22.4, "P": 21.4}}, "ground_state": {"method": "r²SCAN", "program": "our DFT code", "energy_above_hull_meV_per_atom": 17, "magnetic_order": "ferromagnetic"}, "notes_on_the_results": {"notes": ["The remaining notes are on the crystal's structure and ground state.", "The crystal's relaxation began in space group Pm with 8 atoms in the primitive cell, and ended within 0.03 Å of the higher symmetry of space group Pmm2."]}, "run_times": {"this_property": ["Our DFT code, r²SCAN single point with Bader charges (8 atoms, 704 k-points, spin-polarised): 48 s on 16 vCPUs (AMD EPYC)."]}}